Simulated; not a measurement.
{"series": "an impurity on one Si site of Si (at atom Si140) in a stack of Si₀.₇₅Ge₀.₂₅ on Si(001), by its element", "what_changes": "its element", "about": "These values are gathered from the members' own records, and the series may have further members that aren't given here. A pair of members is compared in the methods that have both. The methods disagree on it if two put it in opposite orders, each by more than any stated margin, and it's otherwise too close to tell if one is within that margin. Signs are counted likewise. A percentage is null where the mean size is within the margin. Agreement between methods doesn't show that they're right.", "quantities": [{"quantity": "the formation energy of charge −1, in eV, with atoms exchanged with their elements and the Fermi level at the valence edge of Si₀.₇₅Ge₀.₂₅", "methods_and_checks": ["Plane-wave PAW DFT, with waves that fade out about a cutoff of 510 eV and end at 561, the one k-point (¼, ¼, ¼) and 0.01 eV of Gaussian smearing. The meta-GGA r²SCAN and the screened hybrid HSE06 each relaxed all the atoms, at a fixed lattice. Each cell is a periodic stack of 200 to 350 atoms or so, and a charge's images are corrected for in a model of layered dielectrics. Each charge has the lowest form that a search found near that site with the charge kept at the defect. Where a level lies outside the stack's gap, one of its charges is only metastable, and may lie several eV over a form that gives its carrier to the bands. A layer's band edges are calculated apart, in the same functional on a k-mesh, and lined up by the potential at its inner atoms. They are the bulk material's, and lack a thin layer's confinement, though a monolayer's are those of the lone sheet. A crystal's have r²SCAN's shift from spin–orbit coupling, which nothing else has, and a glass's lie in the tails of its bands. Against 10 measured levels of dangling bonds at Si and SiC under SiO₂, HSE06 was 0.58 eV off on average (28% of the gap). That failed our check, as it did no better between like cases than predicting no change. On Si its +1/0 levels were on average 0.31 eV too low (28%), and its 0/−1 levels 0.13 eV too high (12%). On SiC those of a C adatom over a second-layer C, which may not be the measured centre, were 2.01 eV too high (62%). Against 46 measured levels of main-group defects in bulk crystals, placed in the middle of such stacks' channels, HSE06 gave a value for 43, and was 0.13 eV off on average (7% of the gap). That missed our marks, but beat predicting no change between like cases. Against 24 measured levels of transition metals placed likewise, HSE06 was 0.18 eV off on average (13% of the gap). That passed our check. Against 7 measured valence offsets of heterojunctions, HSE06 was 0.12 eV off on average (23% of their size). That missed our marks, but beat predicting no change between like cases. HSE06's isotropic hyperfine couplings were a median of 22% from 9 measured ones. That missed our marks, but beat predicting no change between like cases."], "members": [{"member": "Al in place of Si, 2.0 Å into the Si from interface 1, the (001) interface of Si₀.₇₅Ge₀.₂₅ under Si (at Si140, which was bonded to four Si)", "HSE06": 1.07, "HISS": 1.23, "r²SCAN": 0.85}, {"member": "Au in place of Si, 2.0 Å into the Si from interface 1, the (001) interface of Si₀.₇₅Ge₀.₂₅ under Si (at Si140, which was bonded to four Si)", "HSE06": 2.34, "HISS": 2.77, "r²SCAN": 1.87}, {"member": "B in place of Si, 2.0 Å into the Si from interface 1, the (001) interface of Si₀.₇₅Ge₀.₂₅ under Si (at Si140, which was bonded to four Si)", "HSE06": 1.01, "HISS": 1.38, "r²SCAN": 0.71}, {"member": "Co in place of Si, 2.0 Å into the Si from interface 1, the (001) interface of Si₀.₇₅Ge₀.₂₅ under Si (at Si140, which was bonded to four Si)", "HSE06": 2.36, "HISS": 2.68, "r²SCAN": 2.15}, {"member": "Cu in place of Si, 2.0 Å into the Si from interface 1, the (001) interface of Si₀.₇₅Ge₀.₂₅ under Si (at Si140, which was bonded to four Si)", "HSE06": 2.94, "HISS": 3.45, "r²SCAN": 2.42}, {"member": "Fe in place of Si, 2.0 Å into the Si from interface 1, the (001) interface of Si₀.₇₅Ge₀.₂₅ under Si (at Si140, which was bonded to four Si)", "HSE06": 2.76, "HISS": 2.9, "r²SCAN": 2.71}, {"member": "Ga in place of Si, 2.0 Å into the Si from interface 1, the (001) interface of Si₀.₇₅Ge₀.₂₅ under Si (at Si140, which was bonded to four Si)", "HSE06": 0.85, "HISS": 0.99, "r²SCAN": 0.56}, {"member": "In in place of Si, 2.0 Å into the Si from interface 1, the (001) interface of Si₀.₇₅Ge₀.₂₅ under Si (at Si140, which was bonded to four Si)", "note": "In HSE06's charge 0 the unpaired carrier is diffuse, with 45% of its spin near the defect and at most 10% on any atom, and the level 0/−1 lies near or past a band edge. So that may be a shallow state which this small cell confines, and whose depth it can't give.", "HSE06": 1.69, "HISS": 1.79, "r²SCAN": 1.37}, {"member": "N in place of Si, 2.4 Å into the Si from interface 1, the (001) interface of Si₀.₇₅Ge₀.₂₅ under Si (at Si140, which was bonded to four Si)", "HSE06": 2.28, "HISS": 2.7, "r²SCAN": 1.79}, {"member": "Ni in place of Si, 1.9 Å into the Si from interface 1, the (001) interface of Si₀.₇₅Ge₀.₂₅ under Si (at Si140, which was bonded to four Si)", "HSE06": 2.3, "HISS": 2.88, "r²SCAN": 1.92}, {"member": "Pt in place of Si, 1.9 Å into the Si from interface 1, the (001) interface of Si₀.₇₅Ge₀.₂₅ under Si (at Si140, which was bonded to four Si)", "HSE06": 1.01, "HISS": 1.33, "r²SCAN": 0.73}, {"member": "Ti in place of Si, 2.0 Å into the Si from interface 1, the (001) interface of Si₀.₇₅Ge₀.₂₅ under Si (at Si140, which was bonded to four Si)", "HSE06": 2.76, "HISS": 2.7, "r²SCAN": 2.57}, {"member": "W in place of Si, 2.0 Å into the Si from interface 1, the (001) interface of Si₀.₇₅Ge₀.₂₅ under Si (at Si140, which was bonded to four Si)", "HSE06": 4.63, "HISS": 5.05, "r²SCAN": 4.08}, {"member": "Zn in place of Si, 2.0 Å into the Si from interface 1, the (001) interface of Si₀.₇₅Ge₀.₂₅ under Si (at Si140, which was bonded to four Si)", "note": "In a cell of twice the area, charge +1 didn't stay at the defect or gave no result, so it may be bound only by the small cell.", "HSE06": 2.39, "HISS": 2.71, "r²SCAN": 1.91}], "agreement": {"margin": 0.05, "all methods": {"on_each_member's_sign": {"agree": 14, "disagree": 0}, "on_each_pair's_order": {"agree": 70, "disagree": 9, "too_close_to_tell": 12}}, "HISS against HSE06": {"on_each_member's_sign": {"agree": 14, "disagree": 0}, "on_each_pair's_order": {"agree": 72, "disagree": 6, "too_close_to_tell": 13}, "mean_difference": 0.298, "mean_absolute_difference_as_percent_of_the_mean_size": 14.1, "mean_absolute_difference_in_changes_between_members_as_percent_of_their_mean_size": 18.5}, "r²SCAN against HSE06": {"on_each_member's_sign": {"agree": 14, "disagree": 0}, "on_each_pair's_order": {"agree": 81, "disagree": 2, "too_close_to_tell": 8}, "mean_difference": -0.339, "mean_absolute_difference_as_percent_of_the_mean_size": 15.6, "mean_absolute_difference_in_changes_between_members_as_percent_of_their_mean_size": 15.4}}}, {"quantity": "the formation energy of charge +1, in eV, with atoms exchanged with their elements and the Fermi level at the valence edge of Si₀.₇₅Ge₀.₂₅", "methods_and_checks": ["Plane-wave PAW DFT, with waves that fade out about a cutoff of 510 eV and end at 561, the one k-point (¼, ¼, ¼) and 0.01 eV of Gaussian smearing. The meta-GGA r²SCAN and the screened hybrid HSE06 each relaxed all the atoms, at a fixed lattice. Each cell is a periodic stack of 200 to 350 atoms or so, and a charge's images are corrected for in a model of layered dielectrics. Each charge has the lowest form that a search found near that site with the charge kept at the defect. Where a level lies outside the stack's gap, one of its charges is only metastable, and may lie several eV over a form that gives its carrier to the bands. A layer's band edges are calculated apart, in the same functional on a k-mesh, and lined up by the potential at its inner atoms. They are the bulk material's, and lack a thin layer's confinement, though a monolayer's are those of the lone sheet. A crystal's have r²SCAN's shift from spin–orbit coupling, which nothing else has, and a glass's lie in the tails of its bands. Against 10 measured levels of dangling bonds at Si and SiC under SiO₂, HSE06 was 0.58 eV off on average (28% of the gap). That failed our check, as it did no better between like cases than predicting no change. On Si its +1/0 levels were on average 0.31 eV too low (28%), and its 0/−1 levels 0.13 eV too high (12%). On SiC those of a C adatom over a second-layer C, which may not be the measured centre, were 2.01 eV too high (62%). Against 46 measured levels of main-group defects in bulk crystals, placed in the middle of such stacks' channels, HSE06 gave a value for 43, and was 0.13 eV off on average (7% of the gap). That missed our marks, but beat predicting no change between like cases. Against 24 measured levels of transition metals placed likewise, HSE06 was 0.18 eV off on average (13% of the gap). That passed our check. Against 7 measured valence offsets of heterojunctions, HSE06 was 0.12 eV off on average (23% of their size). That missed our marks, but beat predicting no change between like cases. HSE06's isotropic hyperfine couplings were a median of 22% from 9 measured ones. That missed our marks, but beat predicting no change between like cases."], "members": [{"member": "As in place of Si, 2.0 Å into the Si from interface 1, the (001) interface of Si₀.₇₅Ge₀.₂₅ under Si (at Si140, which was bonded to four Si)", "HSE06": -0.23, "HISS": -0.47, "r²SCAN": 0.01}, {"member": "Au in place of Si, 2.0 Å into the Si from interface 1, the (001) interface of Si₀.₇₅Ge₀.₂₅ under Si (at Si140, which was bonded to four Si)", "HSE06": 1.93, "HISS": 2.18, "r²SCAN": 1.7}, {"member": "Co in place of Si, 2.0 Å into the Si from interface 1, the (001) interface of Si₀.₇₅Ge₀.₂₅ under Si (at Si140, which was bonded to four Si)", "HSE06": 2.18, "HISS": 2.34, "r²SCAN": 1.97}, {"member": "Cu in place of Si, 2.0 Å into the Si from interface 1, the (001) interface of Si₀.₇₅Ge₀.₂₅ under Si (at Si140, which was bonded to four Si)", "HSE06": 2.8, "HISS": 3.17, "r²SCAN": 2.48}, {"member": "Fe in place of Si, 2.0 Å into the Si from interface 1, the (001) interface of Si₀.₇₅Ge₀.₂₅ under Si (at Si140, which was bonded to four Si)", "HSE06": 2.72, "HISS": 2.68, "r²SCAN": 2.73}, {"member": "N in place of Si, 2.4 Å into the Si from interface 1, the (001) interface of Si₀.₇₅Ge₀.₂₅ under Si (at Si140, which was bonded to four Si)", "HSE06": 1.53, "HISS": 1.64, "r²SCAN": 1.52}, {"member": "Ni in place of Si, 1.9 Å into the Si from interface 1, the (001) interface of Si₀.₇₅Ge₀.₂₅ under Si (at Si140, which was bonded to four Si)", "HSE06": 2.08, "HISS": 2.53, "r²SCAN": 1.82}, {"member": "Pt in place of Si, 1.9 Å into the Si from interface 1, the (001) interface of Si₀.₇₅Ge₀.₂₅ under Si (at Si140, which was bonded to four Si)", "HSE06": 0.36, "HISS": 0.45, "r²SCAN": 0.33}, {"member": "S in place of Si, 2.1 Å into the Si from interface 1, the (001) interface of Si₀.₇₅Ge₀.₂₅ under Si (at Si140, which was bonded to four Si)", "HSE06": 1.02, "HISS": 0.9, "r²SCAN": 1.13}, {"member": "Sb in place of Si, 2.0 Å into the Si from interface 1, the (001) interface of Si₀.₇₅Ge₀.₂₅ under Si (at Si140, which was bonded to four Si)", "HSE06": 0.33, "HISS": 0.07, "r²SCAN": 0.6}, {"member": "Se in place of Si, 2.0 Å into the Si from interface 1, the (001) interface of Si₀.₇₅Ge₀.₂₅ under Si (at Si140, which was bonded to four Si)", "HSE06": 1.04, "HISS": 0.98, "r²SCAN": 1.19}, {"member": "Te in place of Si, 2.0 Å into the Si from interface 1, the (001) interface of Si₀.₇₅Ge₀.₂₅ under Si (at Si140, which was bonded to four Si)", "HSE06": 1.6, "HISS": 1.52, "r²SCAN": 1.8}, {"member": "Zn in place of Si, 2.0 Å into the Si from interface 1, the (001) interface of Si₀.₇₅Ge₀.₂₅ under Si (at Si140, which was bonded to four Si)", "note": "In a cell of twice the area, charge +1 didn't stay at the defect or gave no result, so it may be bound only by the small cell.", "HSE06": 2.55, "r²SCAN": 2.18}], "agreement": {"margin": 0.05, "all methods": {"on_each_member's_sign": {"agree": 12, "disagree": 0, "too_close_to_tell": 1}, "on_each_pair's_order": {"agree": 71, "disagree": 5, "too_close_to_tell": 2}}, "r²SCAN against HSE06": {"on_each_member's_sign": {"agree": 12, "disagree": 0, "too_close_to_tell": 1}, "on_each_pair's_order": {"agree": 73, "disagree": 2, "too_close_to_tell": 3}, "mean_difference": -0.0346, "mean_absolute_difference_as_percent_of_the_mean_size": 11.8, "mean_absolute_difference_in_changes_between_members_as_percent_of_their_mean_size": 23.0}, "HISS against HSE06": {"on_each_member's_sign": {"agree": 12, "disagree": 0}, "on_each_pair's_order": {"agree": 62, "disagree": 2, "too_close_to_tell": 2}, "mean_difference": 0.0525, "mean_absolute_difference_as_percent_of_the_mean_size": 12.5, "mean_absolute_difference_in_changes_between_members_as_percent_of_their_mean_size": 23.4}}}, {"quantity": "the level +2/+1, in eV over the valence edge of Si₀.₇₅Ge₀.₂₅", "methods_and_checks": ["Plane-wave PAW DFT, with waves that fade out about a cutoff of 510 eV and end at 561, the one k-point (¼, ¼, ¼) and 0.01 eV of Gaussian smearing. The meta-GGA r²SCAN and the screened hybrid HSE06 each relaxed all the atoms, at a fixed lattice. Each cell is a periodic stack of 200 to 350 atoms or so, and a charge's images are corrected for in a model of layered dielectrics. Each charge has the lowest form that a search found near that site with the charge kept at the defect. Where a level lies outside the stack's gap, one of its charges is only metastable, and may lie several eV over a form that gives its carrier to the bands. A layer's band edges are calculated apart, in the same functional on a k-mesh, and lined up by the potential at its inner atoms. They are the bulk material's, and lack a thin layer's confinement, though a monolayer's are those of the lone sheet. A crystal's have r²SCAN's shift from spin–orbit coupling, which nothing else has, and a glass's lie in the tails of its bands. Against 10 measured levels of dangling bonds at Si and SiC under SiO₂, HSE06 was 0.58 eV off on average (28% of the gap). That failed our check, as it did no better between like cases than predicting no change. On Si its +1/0 levels were on average 0.31 eV too low (28%), and its 0/−1 levels 0.13 eV too high (12%). On SiC those of a C adatom over a second-layer C, which may not be the measured centre, were 2.01 eV too high (62%). Against 46 measured levels of main-group defects in bulk crystals, placed in the middle of such stacks' channels, HSE06 gave a value for 43, and was 0.13 eV off on average (7% of the gap). That missed our marks, but beat predicting no change between like cases. Against 24 measured levels of transition metals placed likewise, HSE06 was 0.18 eV off on average (13% of the gap). That passed our check. Against 7 measured valence offsets of heterojunctions, HSE06 was 0.12 eV off on average (23% of their size). That missed our marks, but beat predicting no change between like cases. HSE06's isotropic hyperfine couplings were a median of 22% from 9 measured ones. That missed our marks, but beat predicting no change between like cases."], "members": [{"member": "Au in place of Si, 2.0 Å into the Si from interface 1, the (001) interface of Si₀.₇₅Ge₀.₂₅ under Si (at Si140, which was bonded to four Si)", "HSE06": -0.35, "HISS": -0.33, "TASK": -0.39, "r²SCAN": -0.33}, {"member": "Ni in place of Si, 1.9 Å into the Si from interface 1, the (001) interface of Si₀.₇₅Ge₀.₂₅ under Si (at Si140, which was bonded to four Si)", "HSE06": -0.34, "HISS": -0.36, "TASK": -0.33, "r²SCAN": -0.29}, {"member": "Pt in place of Si, 1.9 Å into the Si from interface 1, the (001) interface of Si₀.₇₅Ge₀.₂₅ under Si (at Si140, which was bonded to four Si)", "HSE06": -0.19, "HISS": -0.19, "TASK": -0.24, "r²SCAN": -0.22}, {"member": "S in place of Si, 2.1 Å into the Si from interface 1, the (001) interface of Si₀.₇₅Ge₀.₂₅ under Si (at Si140, which was bonded to four Si)", "HSE06": 0.21, "HISS": 0.34, "TASK": 0.01, "r²SCAN": -0.03}, {"member": "Se in place of Si, 2.0 Å into the Si from interface 1, the (001) interface of Si₀.₇₅Ge₀.₂₅ under Si (at Si140, which was bonded to four Si)", "HSE06": 0.28, "HISS": 0.5, "TASK": 0.12, "r²SCAN": 0.0}, {"member": "Te in place of Si, 2.0 Å into the Si from interface 1, the (001) interface of Si₀.₇₅Ge₀.₂₅ under Si (at Si140, which was bonded to four Si)", "HSE06": 0.48, "HISS": 0.73, "TASK": 0.32, "r²SCAN": 0.19}], "agreement": {"margin": 0.05, "HISS against HSE06": {"on_each_member's_sign": {"agree": 6, "disagree": 0}, "on_each_pair's_order": {"agree": 14, "disagree": 0, "too_close_to_tell": 1}, "mean_difference": 0.1, "mean_absolute_difference_as_percent_of_the_mean_size": 34.6, "mean_absolute_difference_in_changes_between_members_as_percent_of_their_mean_size": 33.1}, "TASK against HSE06": {"on_each_member's_sign": {"agree": 5, "disagree": 0, "too_close_to_tell": 1}, "on_each_pair's_order": {"agree": 14, "disagree": 0, "too_close_to_tell": 1}, "mean_difference": -0.1, "mean_absolute_difference_as_percent_of_the_mean_size": 33.5, "mean_absolute_difference_in_changes_between_members_as_percent_of_their_mean_size": 23.7}, "r²SCAN against HSE06": {"on_each_member's_sign": {"agree": 4, "disagree": 0, "too_close_to_tell": 2}, "on_each_pair's_order": {"agree": 13, "disagree": 0, "too_close_to_tell": 2}, "mean_difference": -0.128, "mean_absolute_difference_as_percent_of_the_mean_size": 49.2, "mean_absolute_difference_in_changes_between_members_as_percent_of_their_mean_size": 43.8}}}, {"quantity": "the level +1/0, in eV over the valence edge of Si₀.₇₅Ge₀.₂₅", "methods_and_checks": ["Plane-wave PAW DFT, with waves that fade out about a cutoff of 510 eV and end at 561, the one k-point (¼, ¼, ¼) and 0.01 eV of Gaussian smearing. The meta-GGA r²SCAN and the screened hybrid HSE06 each relaxed all the atoms, at a fixed lattice. Each cell is a periodic stack of 200 to 350 atoms or so, and a charge's images are corrected for in a model of layered dielectrics. Each charge has the lowest form that a search found near that site with the charge kept at the defect. Where a level lies outside the stack's gap, one of its charges is only metastable, and may lie several eV over a form that gives its carrier to the bands. A layer's band edges are calculated apart, in the same functional on a k-mesh, and lined up by the potential at its inner atoms. They are the bulk material's, and lack a thin layer's confinement, though a monolayer's are those of the lone sheet. A crystal's have r²SCAN's shift from spin–orbit coupling, which nothing else has, and a glass's lie in the tails of its bands. Against 10 measured levels of dangling bonds at Si and SiC under SiO₂, HSE06 was 0.58 eV off on average (28% of the gap). That failed our check, as it did no better between like cases than predicting no change. On Si its +1/0 levels were on average 0.31 eV too low (28%), and its 0/−1 levels 0.13 eV too high (12%). On SiC those of a C adatom over a second-layer C, which may not be the measured centre, were 2.01 eV too high (62%). Against 46 measured levels of main-group defects in bulk crystals, placed in the middle of such stacks' channels, HSE06 gave a value for 43, and was 0.13 eV off on average (7% of the gap). That missed our marks, but beat predicting no change between like cases. Against 24 measured levels of transition metals placed likewise, HSE06 was 0.18 eV off on average (13% of the gap). That passed our check. Against 7 measured valence offsets of heterojunctions, HSE06 was 0.12 eV off on average (23% of their size). That missed our marks, but beat predicting no change between like cases. HSE06's isotropic hyperfine couplings were a median of 22% from 9 measured ones. That missed our marks, but beat predicting no change between like cases."], "members": [{"member": "Au in place of Si, 2.0 Å into the Si from interface 1, the (001) interface of Si₀.₇₅Ge₀.₂₅ under Si (at Si140, which was bonded to four Si)", "HSE06": 0.05, "HISS": 0.09, "TASK": -0.05, "r²SCAN": -0.05}, {"member": "Co in place of Si, 2.0 Å into the Si from interface 1, the (001) interface of Si₀.₇₅Ge₀.₂₅ under Si (at Si140, which was bonded to four Si)", "HSE06": -0.1, "HISS": -0.01, "TASK": -0.16, "r²SCAN": -0.07}, {"member": "Cu in place of Si, 2.0 Å into the Si from interface 1, the (001) interface of Si₀.₇₅Ge₀.₂₅ under Si (at Si140, which was bonded to four Si)", "HSE06": -0.1, "HISS": -0.08, "TASK": -0.17, "r²SCAN": -0.14}, {"member": "Fe in place of Si, 2.0 Å into the Si from interface 1, the (001) interface of Si₀.₇₅Ge₀.₂₅ under Si (at Si140, which was bonded to four Si)", "HSE06": -0.16, "HISS": -0.04, "TASK": -0.25, "r²SCAN": -0.26}, {"member": "N in place of Si, 2.4 Å into the Si from interface 1, the (001) interface of Si₀.₇₅Ge₀.₂₅ under Si (at Si140, which was bonded to four Si)", "HSE06": 0.13, "HISS": 0.15, "TASK": -0.15, "r²SCAN": -0.13}, {"member": "Ni in place of Si, 1.9 Å into the Si from interface 1, the (001) interface of Si₀.₇₅Ge₀.₂₅ under Si (at Si140, which was bonded to four Si)", "HSE06": -0.17, "HISS": -0.11, "TASK": -0.19, "r²SCAN": -0.16}, {"member": "Pt in place of Si, 1.9 Å into the Si from interface 1, the (001) interface of Si₀.₇₅Ge₀.₂₅ under Si (at Si140, which was bonded to four Si)", "HSE06": 0.03, "HISS": 0.12, "TASK": -0.06, "r²SCAN": -0.04}, {"member": "S in place of Si, 2.1 Å into the Si from interface 1, the (001) interface of Si₀.₇₅Ge₀.₂₅ under Si (at Si140, which was bonded to four Si)", "HSE06": 0.69, "HISS": 1.02, "TASK": 0.61, "r²SCAN": 0.39}, {"member": "Se in place of Si, 2.0 Å into the Si from interface 1, the (001) interface of Si₀.₇₅Ge₀.₂₅ under Si (at Si140, which was bonded to four Si)", "HSE06": 0.64, "HISS": 0.91, "TASK": 0.52, "r²SCAN": 0.35}, {"member": "Te in place of Si, 2.0 Å into the Si from interface 1, the (001) interface of Si₀.₇₅Ge₀.₂₅ under Si (at Si140, which was bonded to four Si)", "HSE06": 0.73, "HISS": 1.0, "TASK": 0.62, "r²SCAN": 0.43}, {"member": "Zn in place of Si, 2.0 Å into the Si from interface 1, the (001) interface of Si₀.₇₅Ge₀.₂₅ under Si (at Si140, which was bonded to four Si)", "note": "In a cell of twice the area, charge +1 didn't stay at the defect or gave no result, so it may be bound only by the small cell.", "HSE06": -0.2, "TASK": -0.27, "r²SCAN": -0.23}], "agreement": {"margin": 0.05, "TASK against HSE06": {"on_each_member's_sign": {"agree": 8, "disagree": 1, "too_close_to_tell": 2}, "on_each_pair's_order": {"agree": 41, "disagree": 2, "too_close_to_tell": 12}, "mean_difference": -0.0991, "mean_absolute_difference_as_percent_of_the_mean_size": 36.3, "mean_absolute_difference_in_changes_between_members_as_percent_of_their_mean_size": 15.6}, "r²SCAN against HSE06": {"on_each_member's_sign": {"agree": 8, "disagree": 1, "too_close_to_tell": 2}, "on_each_pair's_order": {"agree": 40, "disagree": 3, "too_close_to_tell": 12}, "mean_difference": -0.132, "mean_absolute_difference_as_percent_of_the_mean_size": 51.0, "mean_absolute_difference_in_changes_between_members_as_percent_of_their_mean_size": 37.3}, "HISS against HSE06": {"on_each_member's_sign": {"agree": 6, "disagree": 0, "too_close_to_tell": 4}, "on_each_pair's_order": {"agree": 36, "disagree": 0, "too_close_to_tell": 9}, "mean_difference": 0.131, "mean_absolute_difference_as_percent_of_the_mean_size": 46.8, "mean_absolute_difference_in_changes_between_members_as_percent_of_their_mean_size": 31.8}}}, {"quantity": "the level 0/−1, in eV over the valence edge of Si₀.₇₅Ge₀.₂₅", "methods_and_checks": ["Plane-wave PAW DFT, with waves that fade out about a cutoff of 510 eV and end at 561, the one k-point (¼, ¼, ¼) and 0.01 eV of Gaussian smearing. The meta-GGA r²SCAN and the screened hybrid HSE06 each relaxed all the atoms, at a fixed lattice. Each cell is a periodic stack of 200 to 350 atoms or so, and a charge's images are corrected for in a model of layered dielectrics. Each charge has the lowest form that a search found near that site with the charge kept at the defect. Where a level lies outside the stack's gap, one of its charges is only metastable, and may lie several eV over a form that gives its carrier to the bands. A layer's band edges are calculated apart, in the same functional on a k-mesh, and lined up by the potential at its inner atoms. They are the bulk material's, and lack a thin layer's confinement, though a monolayer's are those of the lone sheet. A crystal's have r²SCAN's shift from spin–orbit coupling, which nothing else has, and a glass's lie in the tails of its bands. Against 10 measured levels of dangling bonds at Si and SiC under SiO₂, HSE06 was 0.58 eV off on average (28% of the gap). That failed our check, as it did no better between like cases than predicting no change. On Si its +1/0 levels were on average 0.31 eV too low (28%), and its 0/−1 levels 0.13 eV too high (12%). On SiC those of a C adatom over a second-layer C, which may not be the measured centre, were 2.01 eV too high (62%). Against 46 measured levels of main-group defects in bulk crystals, placed in the middle of such stacks' channels, HSE06 gave a value for 43, and was 0.13 eV off on average (7% of the gap). That missed our marks, but beat predicting no change between like cases. Against 24 measured levels of transition metals placed likewise, HSE06 was 0.18 eV off on average (13% of the gap). That passed our check. Against 7 measured valence offsets of heterojunctions, HSE06 was 0.12 eV off on average (23% of their size). That missed our marks, but beat predicting no change between like cases. HSE06's isotropic hyperfine couplings were a median of 22% from 9 measured ones. That missed our marks, but beat predicting no change between like cases."], "members": [{"member": "Au in place of Si, 2.0 Å into the Si from interface 1, the (001) interface of Si₀.₇₅Ge₀.₂₅ under Si (at Si140, which was bonded to four Si)", "HSE06": 0.37, "HISS": 0.5, "TASK": 0.23, "r²SCAN": 0.22}, {"member": "Co in place of Si, 2.0 Å into the Si from interface 1, the (001) interface of Si₀.₇₅Ge₀.₂₅ under Si (at Si140, which was bonded to four Si)", "HSE06": 0.27, "HISS": 0.35, "TASK": 0.22, "r²SCAN": 0.24}, {"member": "Cu in place of Si, 2.0 Å into the Si from interface 1, the (001) interface of Si₀.₇₅Ge₀.₂₅ under Si (at Si140, which was bonded to four Si)", "HSE06": 0.23, "HISS": 0.37, "TASK": 0.07, "r²SCAN": 0.08}, {"member": "Fe in place of Si, 2.0 Å into the Si from interface 1, the (001) interface of Si₀.₇₅Ge₀.₂₅ under Si (at Si140, which was bonded to four Si)", "HSE06": 0.19, "HISS": 0.26, "TASK": 0.06, "r²SCAN": 0.23}, {"member": "In in place of Si, 2.0 Å into the Si from interface 1, the (001) interface of Si₀.₇₅Ge₀.₂₅ under Si (at Si140, which was bonded to four Si)", "note": "In HSE06's charge 0 the unpaired carrier is diffuse, with 45% of its spin near the defect and at most 10% on any atom, and the level 0/−1 lies near or past a band edge. So that may be a shallow state which this small cell confines, and whose depth it can't give.", "HSE06": -0.08, "HISS": -0.04, "TASK": -0.16}, {"member": "N in place of Si, 2.4 Å into the Si from interface 1, the (001) interface of Si₀.₇₅Ge₀.₂₅ under Si (at Si140, which was bonded to four Si)", "HSE06": 0.62, "HISS": 0.91, "TASK": 0.53, "r²SCAN": 0.4}, {"member": "Ni in place of Si, 1.9 Å into the Si from interface 1, the (001) interface of Si₀.₇₅Ge₀.₂₅ under Si (at Si140, which was bonded to four Si)", "HSE06": 0.39, "HISS": 0.46, "TASK": 0.3, "r²SCAN": 0.26}, {"member": "Pt in place of Si, 1.9 Å into the Si from interface 1, the (001) interface of Si₀.₇₅Ge₀.₂₅ under Si (at Si140, which was bonded to four Si)", "HSE06": 0.63, "HISS": 0.76, "TASK": 0.51, "r²SCAN": 0.44}, {"member": "Ti in place of Si, 2.0 Å into the Si from interface 1, the (001) interface of Si₀.₇₅Ge₀.₂₅ under Si (at Si140, which was bonded to four Si)", "HSE06": 0.65, "HISS": 0.68, "TASK": 0.63, "r²SCAN": 0.5}, {"member": "W in place of Si, 2.0 Å into the Si from interface 1, the (001) interface of Si₀.₇₅Ge₀.₂₅ under Si (at Si140, which was bonded to four Si)", "HSE06": 0.79, "HISS": 1.11, "TASK": 0.75, "r²SCAN": 0.51}, {"member": "Zn in place of Si, 2.0 Å into the Si from interface 1, the (001) interface of Si₀.₇₅Ge₀.₂₅ under Si (at Si140, which was bonded to four Si)", "note": "In a cell of twice the area, charge +1 didn't stay at the defect or gave no result, so it may be bound only by the small cell.", "HSE06": 0.04, "HISS": 0.07, "TASK": -0.05, "r²SCAN": -0.04}], "agreement": {"margin": 0.05, "HISS against HSE06": {"on_each_member's_sign": {"agree": 9, "disagree": 0, "too_close_to_tell": 2}, "on_each_pair's_order": {"agree": 49, "disagree": 0, "too_close_to_tell": 6}, "mean_difference": 0.121, "mean_absolute_difference_as_percent_of_the_mean_size": 31.2, "mean_absolute_difference_in_changes_between_members_as_percent_of_their_mean_size": 33.0}, "TASK against HSE06": {"on_each_member's_sign": {"agree": 10, "disagree": 0, "too_close_to_tell": 1}, "on_each_pair's_order": {"agree": 48, "disagree": 0, "too_close_to_tell": 7}, "mean_difference": -0.0918, "mean_absolute_difference_as_percent_of_the_mean_size": 23.7, "mean_absolute_difference_in_changes_between_members_as_percent_of_their_mean_size": 15.8}, "r²SCAN against HSE06": {"on_each_member's_sign": {"agree": 9, "disagree": 0, "too_close_to_tell": 1}, "on_each_pair's_order": {"agree": 33, "disagree": 0, "too_close_to_tell": 12}, "mean_difference": -0.134, "mean_absolute_difference_as_percent_of_the_mean_size": 34.0, "mean_absolute_difference_in_changes_between_members_as_percent_of_their_mean_size": 37.0}}}, {"quantity": "the level −1/−2, in eV over the valence edge of Si₀.₇₅Ge₀.₂₅", "methods_and_checks": ["Plane-wave PAW DFT, with waves that fade out about a cutoff of 510 eV and end at 561, the one k-point (¼, ¼, ¼) and 0.01 eV of Gaussian smearing. The meta-GGA r²SCAN and the screened hybrid HSE06 each relaxed all the atoms, at a fixed lattice. Each cell is a periodic stack of 200 to 350 atoms or so, and a charge's images are corrected for in a model of layered dielectrics. Each charge has the lowest form that a search found near that site with the charge kept at the defect. Where a level lies outside the stack's gap, one of its charges is only metastable, and may lie several eV over a form that gives its carrier to the bands. A layer's band edges are calculated apart, in the same functional on a k-mesh, and lined up by the potential at its inner atoms. They are the bulk material's, and lack a thin layer's confinement, though a monolayer's are those of the lone sheet. A crystal's have r²SCAN's shift from spin–orbit coupling, which nothing else has, and a glass's lie in the tails of its bands. Against 10 measured levels of dangling bonds at Si and SiC under SiO₂, HSE06 was 0.58 eV off on average (28% of the gap). That failed our check, as it did no better between like cases than predicting no change. On Si its +1/0 levels were on average 0.31 eV too low (28%), and its 0/−1 levels 0.13 eV too high (12%). On SiC those of a C adatom over a second-layer C, which may not be the measured centre, were 2.01 eV too high (62%). Against 46 measured levels of main-group defects in bulk crystals, placed in the middle of such stacks' channels, HSE06 gave a value for 43, and was 0.13 eV off on average (7% of the gap). That missed our marks, but beat predicting no change between like cases. Against 24 measured levels of transition metals placed likewise, HSE06 was 0.18 eV off on average (13% of the gap). That passed our check. Against 7 measured valence offsets of heterojunctions, HSE06 was 0.12 eV off on average (23% of their size). That missed our marks, but beat predicting no change between like cases. HSE06's isotropic hyperfine couplings were a median of 22% from 9 measured ones. That missed our marks, but beat predicting no change between like cases."], "members": [{"member": "Au in place of Si, 2.0 Å into the Si from interface 1, the (001) interface of Si₀.₇₅Ge₀.₂₅ under Si (at Si140, which was bonded to four Si)", "HSE06": 0.9, "HISS": 1.07, "TASK": 0.82, "r²SCAN": 0.67}, {"member": "Co in place of Si, 2.0 Å into the Si from interface 1, the (001) interface of Si₀.₇₅Ge₀.₂₅ under Si (at Si140, which was bonded to four Si)", "HSE06": 0.69, "HISS": 0.81, "TASK": 0.67, "r²SCAN": 0.62}, {"member": "Cu in place of Si, 2.0 Å into the Si from interface 1, the (001) interface of Si₀.₇₅Ge₀.₂₅ under Si (at Si140, which was bonded to four Si)", "HSE06": 0.69, "HISS": 0.82, "TASK": 0.6, "r²SCAN": 0.49}, {"member": "Fe in place of Si, 2.0 Å into the Si from interface 1, the (001) interface of Si₀.₇₅Ge₀.₂₅ under Si (at Si140, which was bonded to four Si)", "HSE06": 0.9, "HISS": 0.98, "TASK": 0.98, "r²SCAN": 0.72}, {"member": "Ni in place of Si, 1.9 Å into the Si from interface 1, the (001) interface of Si₀.₇₅Ge₀.₂₅ under Si (at Si140, which was bonded to four Si)", "HSE06": 0.76, "HISS": 0.87, "TASK": 0.71, "r²SCAN": 0.61}, {"member": "Pt in place of Si, 1.9 Å into the Si from interface 1, the (001) interface of Si₀.₇₅Ge₀.₂₅ under Si (at Si140, which was bonded to four Si)", "HSE06": 0.98, "HISS": 1.2, "TASK": 0.88, "r²SCAN": 0.73}, {"member": "Zn in place of Si, 2.0 Å into the Si from interface 1, the (001) interface of Si₀.₇₅Ge₀.₂₅ under Si (at Si140, which was bonded to four Si)", "note": "In a cell of twice the area, charge +1 didn't stay at the defect or gave no result, so it may be bound only by the small cell.", "HSE06": 0.41, "HISS": 0.56, "TASK": 0.27, "r²SCAN": 0.23}], "agreement": {"margin": 0.05, "HISS against HSE06": {"on_each_member's_sign": {"agree": 7, "disagree": 0}, "on_each_pair's_order": {"agree": 18, "disagree": 0, "too_close_to_tell": 3}, "mean_difference": 0.14, "mean_absolute_difference_as_percent_of_the_mean_size": 18.4, "mean_absolute_difference_in_changes_between_members_as_percent_of_their_mean_size": 24.4}, "TASK against HSE06": {"on_each_member's_sign": {"agree": 7, "disagree": 0}, "on_each_pair's_order": {"agree": 17, "disagree": 1, "too_close_to_tell": 3}, "mean_difference": -0.0571, "mean_absolute_difference_as_percent_of_the_mean_size": 10.5, "mean_absolute_difference_in_changes_between_members_as_percent_of_their_mean_size": 36.8}, "r²SCAN against HSE06": {"on_each_member's_sign": {"agree": 7, "disagree": 0}, "on_each_pair's_order": {"agree": 16, "disagree": 0, "too_close_to_tell": 5}, "mean_difference": -0.18, "mean_absolute_difference_as_percent_of_the_mean_size": 23.6, "mean_absolute_difference_in_changes_between_members_as_percent_of_their_mean_size": 30.8}}}, {"quantity": "the formation energy of charge +2, in eV, with atoms exchanged with their elements and the Fermi level at the valence edge of Si₀.₇₅Ge₀.₂₅", "methods_and_checks": ["Plane-wave PAW DFT, with waves that fade out about a cutoff of 510 eV and end at 561, the one k-point (¼, ¼, ¼) and 0.01 eV of Gaussian smearing. The meta-GGA r²SCAN and the screened hybrid HSE06 each relaxed all the atoms, at a fixed lattice. Each cell is a periodic stack of 200 to 350 atoms or so, and a charge's images are corrected for in a model of layered dielectrics. Each charge has the lowest form that a search found near that site with the charge kept at the defect. Where a level lies outside the stack's gap, one of its charges is only metastable, and may lie several eV over a form that gives its carrier to the bands. A layer's band edges are calculated apart, in the same functional on a k-mesh, and lined up by the potential at its inner atoms. They are the bulk material's, and lack a thin layer's confinement, though a monolayer's are those of the lone sheet. A crystal's have r²SCAN's shift from spin–orbit coupling, which nothing else has, and a glass's lie in the tails of its bands. Against 10 measured levels of dangling bonds at Si and SiC under SiO₂, HSE06 was 0.58 eV off on average (28% of the gap). That failed our check, as it did no better between like cases than predicting no change. On Si its +1/0 levels were on average 0.31 eV too low (28%), and its 0/−1 levels 0.13 eV too high (12%). On SiC those of a C adatom over a second-layer C, which may not be the measured centre, were 2.01 eV too high (62%). Against 46 measured levels of main-group defects in bulk crystals, placed in the middle of such stacks' channels, HSE06 gave a value for 43, and was 0.13 eV off on average (7% of the gap). That missed our marks, but beat predicting no change between like cases. Against 24 measured levels of transition metals placed likewise, HSE06 was 0.18 eV off on average (13% of the gap). That passed our check. Against 7 measured valence offsets of heterojunctions, HSE06 was 0.12 eV off on average (23% of their size). That missed our marks, but beat predicting no change between like cases. HSE06's isotropic hyperfine couplings were a median of 22% from 9 measured ones. That missed our marks, but beat predicting no change between like cases."], "members": [{"member": "Au in place of Si, 2.0 Å into the Si from interface 1, the (001) interface of Si₀.₇₅Ge₀.₂₅ under Si (at Si140, which was bonded to four Si)", "HSE06": 2.28, "HISS": 2.51, "r²SCAN": 2.03}, {"member": "Hf in place of Si, 2.0 Å into the Si from interface 1, the (001) interface of Si₀.₇₅Ge₀.₂₅ under Si (at Si140, which was bonded to four Si)", "note": "In HSE06 these atoms have left their sites in the clean stack, by up to 1.7 Å: in charge +2, Hf241. The energies and levels of such a charge include that rearrangement.", "HSE06": 3.05, "HISS": 3.13, "r²SCAN": 3.18}, {"member": "Ni in place of Si, 1.9 Å into the Si from interface 1, the (001) interface of Si₀.₇₅Ge₀.₂₅ under Si (at Si140, which was bonded to four Si)", "HSE06": 2.42, "HISS": 2.89, "r²SCAN": 2.11}, {"member": "Pt in place of Si, 1.9 Å into the Si from interface 1, the (001) interface of Si₀.₇₅Ge₀.₂₅ under Si (at Si140, which was bonded to four Si)", "HSE06": 0.54, "HISS": 0.64, "r²SCAN": 0.55}, {"member": "S in place of Si, 2.1 Å into the Si from interface 1, the (001) interface of Si₀.₇₅Ge₀.₂₅ under Si (at Si140, which was bonded to four Si)", "HSE06": 0.81, "HISS": 0.56, "r²SCAN": 1.16}, {"member": "Se in place of Si, 2.0 Å into the Si from interface 1, the (001) interface of Si₀.₇₅Ge₀.₂₅ under Si (at Si140, which was bonded to four Si)", "HSE06": 0.76, "HISS": 0.47, "r²SCAN": 1.19}, {"member": "Te in place of Si, 2.0 Å into the Si from interface 1, the (001) interface of Si₀.₇₅Ge₀.₂₅ under Si (at Si140, which was bonded to four Si)", "HSE06": 1.12, "HISS": 0.8, "r²SCAN": 1.61}], "agreement": {"margin": 0.05, "all methods": {"on_each_member's_sign": {"agree": 7, "disagree": 0}, "on_each_pair's_order": {"agree": 18, "disagree": 2, "too_close_to_tell": 1}}, "HISS against HSE06": {"on_each_member's_sign": {"agree": 7, "disagree": 0}, "on_each_pair's_order": {"agree": 18, "disagree": 2, "too_close_to_tell": 1}, "mean_difference": 0.00286, "mean_absolute_difference_as_percent_of_the_mean_size": 15.8, "mean_absolute_difference_in_changes_between_members_as_percent_of_their_mean_size": 30.5}, "r²SCAN against HSE06": {"on_each_member's_sign": {"agree": 7, "disagree": 0}, "on_each_pair's_order": {"agree": 20, "disagree": 0, "too_close_to_tell": 1}, "mean_difference": 0.121, "mean_absolute_difference_as_percent_of_the_mean_size": 17.9, "mean_absolute_difference_in_changes_between_members_as_percent_of_their_mean_size": 33.3}}}, {"quantity": "the formation energy of charge 0, in eV, with atoms exchanged with their elements", "methods_and_checks": ["Plane-wave PAW DFT, with waves that fade out about a cutoff of 510 eV and end at 561, the one k-point (¼, ¼, ¼) and 0.01 eV of Gaussian smearing. The meta-GGA r²SCAN and the screened hybrid HSE06 each relaxed all the atoms, at a fixed lattice. Each cell is a periodic stack of 200 to 350 atoms or so, and a charge's images are corrected for in a model of layered dielectrics. Each charge has the lowest form that a search found near that site with the charge kept at the defect. Where a level lies outside the stack's gap, one of its charges is only metastable, and may lie several eV over a form that gives its carrier to the bands. A layer's band edges are calculated apart, in the same functional on a k-mesh, and lined up by the potential at its inner atoms. They are the bulk material's, and lack a thin layer's confinement, though a monolayer's are those of the lone sheet. A crystal's have r²SCAN's shift from spin–orbit coupling, which nothing else has, and a glass's lie in the tails of its bands. Against 10 measured levels of dangling bonds at Si and SiC under SiO₂, HSE06 was 0.58 eV off on average (28% of the gap). That failed our check, as it did no better between like cases than predicting no change. On Si its +1/0 levels were on average 0.31 eV too low (28%), and its 0/−1 levels 0.13 eV too high (12%). On SiC those of a C adatom over a second-layer C, which may not be the measured centre, were 2.01 eV too high (62%). Against 46 measured levels of main-group defects in bulk crystals, placed in the middle of such stacks' channels, HSE06 gave a value for 43, and was 0.13 eV off on average (7% of the gap). That missed our marks, but beat predicting no change between like cases. Against 24 measured levels of transition metals placed likewise, HSE06 was 0.18 eV off on average (13% of the gap). That passed our check. Against 7 measured valence offsets of heterojunctions, HSE06 was 0.12 eV off on average (23% of their size). That missed our marks, but beat predicting no change between like cases. HSE06's isotropic hyperfine couplings were a median of 22% from 9 measured ones. That missed our marks, but beat predicting no change between like cases."], "members": [{"member": "Au in place of Si, 2.0 Å into the Si from interface 1, the (001) interface of Si₀.₇₅Ge₀.₂₅ under Si (at Si140, which was bonded to four Si)", "HSE06": 1.98, "HISS": 2.27, "r²SCAN": 1.65}, {"member": "C in place of Si, 2.0 Å into the Si from interface 1, the (001) interface of Si₀.₇₅Ge₀.₂₅ under Si (at Si140, which was bonded to four Si)", "HSE06": 1.55, "HISS": 1.8, "r²SCAN": 1.46}, {"member": "Co in place of Si, 2.0 Å into the Si from interface 1, the (001) interface of Si₀.₇₅Ge₀.₂₅ under Si (at Si140, which was bonded to four Si)", "HSE06": 2.09, "HISS": 2.33, "r²SCAN": 1.9}, {"member": "Cu in place of Si, 2.0 Å into the Si from interface 1, the (001) interface of Si₀.₇₅Ge₀.₂₅ under Si (at Si140, which was bonded to four Si)", "HSE06": 2.7, "HISS": 3.08, "r²SCAN": 2.33}, {"member": "Fe in place of Si, 2.0 Å into the Si from interface 1, the (001) interface of Si₀.₇₅Ge₀.₂₅ under Si (at Si140, which was bonded to four Si)", "HSE06": 2.57, "HISS": 2.64, "r²SCAN": 2.48}, {"member": "Hf in place of Si, 2.0 Å into the Si from interface 1, the (001) interface of Si₀.₇₅Ge₀.₂₅ under Si (at Si140, which was bonded to four Si)", "note": "In HSE06 these atoms have left their sites in the clean stack, by up to 1.7 Å: in charge +2, Hf241. The energies and levels of such a charge include that rearrangement.", "HSE06": 2.5, "HISS": 2.51, "r²SCAN": 2.39}, {"member": "In in place of Si, 2.0 Å into the Si from interface 1, the (001) interface of Si₀.₇₅Ge₀.₂₅ under Si (at Si140, which was bonded to four Si)", "note": "In HSE06's charge 0 the unpaired carrier is diffuse, with 45% of its spin near the defect and at most 10% on any atom, and the level 0/−1 lies near or past a band edge. So that may be a shallow state which this small cell confines, and whose depth it can't give.", "HSE06": 1.77, "HISS": 1.83}, {"member": "N in place of Si, 2.4 Å into the Si from interface 1, the (001) interface of Si₀.₇₅Ge₀.₂₅ under Si (at Si140, which was bonded to four Si)", "HSE06": 1.66, "HISS": 1.79, "r²SCAN": 1.39}, {"member": "Ni in place of Si, 1.9 Å into the Si from interface 1, the (001) interface of Si₀.₇₅Ge₀.₂₅ under Si (at Si140, which was bonded to four Si)", "HSE06": 1.91, "HISS": 2.42, "r²SCAN": 1.66}, {"member": "Pt in place of Si, 1.9 Å into the Si from interface 1, the (001) interface of Si₀.₇₅Ge₀.₂₅ under Si (at Si140, which was bonded to four Si)", "HSE06": 0.38, "HISS": 0.57, "r²SCAN": 0.29}, {"member": "S in place of Si, 2.1 Å into the Si from interface 1, the (001) interface of Si₀.₇₅Ge₀.₂₅ under Si (at Si140, which was bonded to four Si)", "HSE06": 1.71, "HISS": 1.92, "r²SCAN": 1.52}, {"member": "Se in place of Si, 2.0 Å into the Si from interface 1, the (001) interface of Si₀.₇₅Ge₀.₂₅ under Si (at Si140, which was bonded to four Si)", "HSE06": 1.68, "HISS": 1.88, "r²SCAN": 1.54}, {"member": "Sn in place of Si, 2.0 Å into the Si from interface 1, the (001) interface of Si₀.₇₅Ge₀.₂₅ under Si (at Si140, which was bonded to four Si)", "HSE06": 0.59, "HISS": 0.54, "r²SCAN": 0.61}, {"member": "Te in place of Si, 2.0 Å into the Si from interface 1, the (001) interface of Si₀.₇₅Ge₀.₂₅ under Si (at Si140, which was bonded to four Si)", "HSE06": 2.33, "HISS": 2.53, "r²SCAN": 2.23}, {"member": "Ti in place of Si, 2.0 Å into the Si from interface 1, the (001) interface of Si₀.₇₅Ge₀.₂₅ under Si (at Si140, which was bonded to four Si)", "HSE06": 2.11, "HISS": 2.02, "r²SCAN": 2.07}, {"member": "W in place of Si, 2.0 Å into the Si from interface 1, the (001) interface of Si₀.₇₅Ge₀.₂₅ under Si (at Si140, which was bonded to four Si)", "HSE06": 3.83, "HISS": 3.94, "r²SCAN": 3.57}, {"member": "Zn in place of Si, 2.0 Å into the Si from interface 1, the (001) interface of Si₀.₇₅Ge₀.₂₅ under Si (at Si140, which was bonded to four Si)", "note": "In a cell of twice the area, charge +1 didn't stay at the defect or gave no result, so it may be bound only by the small cell.", "HSE06": 2.35, "HISS": 2.63, "r²SCAN": 1.95}], "agreement": {"margin": 0.05, "all methods": {"on_each_member's_sign": {"agree": 17, "disagree": 0}, "on_each_pair's_order": {"agree": 114, "disagree": 12, "too_close_to_tell": 10}}, "HISS against HSE06": {"on_each_member's_sign": {"agree": 17, "disagree": 0}, "on_each_pair's_order": {"agree": 118, "disagree": 6, "too_close_to_tell": 12}, "mean_difference": 0.176, "mean_absolute_difference_as_percent_of_the_mean_size": 9.7, "mean_absolute_difference_in_changes_between_members_as_percent_of_their_mean_size": 20.4}, "r²SCAN against HSE06": {"on_each_member's_sign": {"agree": 16, "disagree": 0}, "on_each_pair's_order": {"agree": 109, "disagree": 4, "too_close_to_tell": 7}, "mean_difference": -0.181, "mean_absolute_difference_as_percent_of_the_mean_size": 9.2, "mean_absolute_difference_in_changes_between_members_as_percent_of_their_mean_size": 16.0}}}, {"quantity": "the formation energy of charge −2, in eV, with atoms exchanged with their elements and the Fermi level at the valence edge of Si₀.₇₅Ge₀.₂₅", "methods_and_checks": ["Plane-wave PAW DFT, with waves that fade out about a cutoff of 510 eV and end at 561, the one k-point (¼, ¼, ¼) and 0.01 eV of Gaussian smearing. The meta-GGA r²SCAN and the screened hybrid HSE06 each relaxed all the atoms, at a fixed lattice. Each cell is a periodic stack of 200 to 350 atoms or so, and a charge's images are corrected for in a model of layered dielectrics. Each charge has the lowest form that a search found near that site with the charge kept at the defect. Where a level lies outside the stack's gap, one of its charges is only metastable, and may lie several eV over a form that gives its carrier to the bands. A layer's band edges are calculated apart, in the same functional on a k-mesh, and lined up by the potential at its inner atoms. They are the bulk material's, and lack a thin layer's confinement, though a monolayer's are those of the lone sheet. A crystal's have r²SCAN's shift from spin–orbit coupling, which nothing else has, and a glass's lie in the tails of its bands. Against 10 measured levels of dangling bonds at Si and SiC under SiO₂, HSE06 was 0.58 eV off on average (28% of the gap). That failed our check, as it did no better between like cases than predicting no change. On Si its +1/0 levels were on average 0.31 eV too low (28%), and its 0/−1 levels 0.13 eV too high (12%). On SiC those of a C adatom over a second-layer C, which may not be the measured centre, were 2.01 eV too high (62%). Against 46 measured levels of main-group defects in bulk crystals, placed in the middle of such stacks' channels, HSE06 gave a value for 43, and was 0.13 eV off on average (7% of the gap). That missed our marks, but beat predicting no change between like cases. Against 24 measured levels of transition metals placed likewise, HSE06 was 0.18 eV off on average (13% of the gap). That passed our check. Against 7 measured valence offsets of heterojunctions, HSE06 was 0.12 eV off on average (23% of their size). That missed our marks, but beat predicting no change between like cases. HSE06's isotropic hyperfine couplings were a median of 22% from 9 measured ones. That missed our marks, but beat predicting no change between like cases."], "members": [{"member": "Au in place of Si, 2.0 Å into the Si from interface 1, the (001) interface of Si₀.₇₅Ge₀.₂₅ under Si (at Si140, which was bonded to four Si)", "HSE06": 3.25, "HISS": 3.85, "r²SCAN": 2.54}, {"member": "Co in place of Si, 2.0 Å into the Si from interface 1, the (001) interface of Si₀.₇₅Ge₀.₂₅ under Si (at Si140, which was bonded to four Si)", "HSE06": 3.04, "HISS": 3.49, "r²SCAN": 2.77}, {"member": "Cu in place of Si, 2.0 Å into the Si from interface 1, the (001) interface of Si₀.₇₅Ge₀.₂₅ under Si (at Si140, which was bonded to four Si)", "HSE06": 3.62, "HISS": 4.27, "r²SCAN": 2.91}, {"member": "Fe in place of Si, 2.0 Å into the Si from interface 1, the (001) interface of Si₀.₇₅Ge₀.₂₅ under Si (at Si140, which was bonded to four Si)", "HSE06": 3.66, "HISS": 3.88, "r²SCAN": 3.43}, {"member": "Ni in place of Si, 1.9 Å into the Si from interface 1, the (001) interface of Si₀.₇₅Ge₀.₂₅ under Si (at Si140, which was bonded to four Si)", "HSE06": 3.06, "HISS": 3.75, "r²SCAN": 2.53}, {"member": "Pt in place of Si, 1.9 Å into the Si from interface 1, the (001) interface of Si₀.₇₅Ge₀.₂₅ under Si (at Si140, which was bonded to four Si)", "HSE06": 1.99, "HISS": 2.53, "r²SCAN": 1.46}, {"member": "Zn in place of Si, 2.0 Å into the Si from interface 1, the (001) interface of Si₀.₇₅Ge₀.₂₅ under Si (at Si140, which was bonded to four Si)", "note": "In a cell of twice the area, charge +1 didn't stay at the defect or gave no result, so it may be bound only by the small cell.", "HSE06": 2.79, "HISS": 3.27, "r²SCAN": 2.14}], "agreement": {"margin": 0.05, "all methods": {"on_each_member's_sign": {"agree": 7, "disagree": 0}, "on_each_pair's_order": {"agree": 16, "disagree": 3, "too_close_to_tell": 2}}, "HISS against HSE06": {"on_each_member's_sign": {"agree": 7, "disagree": 0}, "on_each_pair's_order": {"agree": 18, "disagree": 0, "too_close_to_tell": 3}, "mean_difference": 0.519, "mean_absolute_difference_as_percent_of_the_mean_size": 17.0, "mean_absolute_difference_in_changes_between_members_as_percent_of_their_mean_size": 28.1}, "r²SCAN against HSE06": {"on_each_member's_sign": {"agree": 7, "disagree": 0}, "on_each_pair's_order": {"agree": 17, "disagree": 1, "too_close_to_tell": 3}, "mean_difference": -0.519, "mean_absolute_difference_as_percent_of_the_mean_size": 17.0, "mean_absolute_difference_in_changes_between_members_as_percent_of_their_mean_size": 35.5}}}]}